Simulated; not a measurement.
{"formula": "ScAgGaSn", "space_group": "Pmmm", "property": "optical response and colour of a metal", "method": {"name": "r²SCAN", "program": "dft", "known_error": "In our tests on 21 metals, its reflectance near 633 nm missed the measured one by 4 percentage points in the median, but by 19 to 28 in copper, TiN and AuAl₂, and in an earlier test by 38 in VN."}, "notes": ["The spectrum is that of independent particles, without local fields or spin–orbit coupling. The free electrons' damping isn't calculated, but taken as 0.1 eV. The transitions between bands are smeared by 0.1 eV, and their lifetimes, which would smooth peaks and dips, are left out.", "A reflectance is a flat surface's at normal incidence, and the colour is that of its mirror reflection in daylight. They and ε are means over polarisations. The film is free-standing and has that mean ε, and the sunlight is AM1.5G. The sphere is far smaller than the wavelength, and a value for a range is a mean over photon energy.", "r²SCAN puts the filled d bands of Ag too high, so any transitions from them begin too low, in a true metal by some tenths of an eV.", "The lowest plasmon is taken as the first energy at which ε₁ rises through zero with an ε₂ under 2, or under 5 if that zero is sharp. The strongest peak of energy loss can lie far higher. Over 8 eV ε₁ often grazes zero, so the plasmon can be many eV wide, and another zero could have counted. Its energy hasn't been tested against measurement.", "The remaining notes are on the crystal's structure and ground state.", "r²SCAN puts grey tin, the reference for Sn, about 0.1 eV per atom too far below white tin, the metal (against the real difference in Mehl et al., arXiv:2010.07168). So a metal's formation energy can be about 0.1 eV too high for each Sn atom, as our fit to measured intermetallics also finds, with a wide scatter. That changes its energy above the hull only where elemental Sn is a competing phase."], "values": {"unscreened_plasma_energy_of_free_electrons_eV": 5.68, "least_unscreened_plasma_energy_over_polarisations_eV": 5.51, "polarisation_of_plasmon_and_onset": "none, as they are those of the mean ε", "lowest_plasmon_eV": 13.62, "interband_onset_eV": null, "reflectance_percent": {"450 nm": 59, "550 nm": 63, "633 nm": 60, "650 nm": 60}, "permittivity_at_633_nm": {"ε1": -5.8, "ε2": 25}, "interband_ε2": {"0.5 eV": 29, "0.75 eV": 34, "1 eV": 31, "1.25 eV": 34, "1.5 eV": 33, "2 eV": 25, "3 eV": 12, "5 eV": 8.2}, "plasmonic_quality_−ε1/ε2_at_633_nm": 0.23, "colour_CIELAB": {"L*": 83, "a*": -3, "b*": 2, "C*": 3}, "sunlight_absorbed_by_an_opaque_piece_percent": 36, "daylight_through_a_10_nm_film_percent": 19, "width_of_hyperbolic_range_eV": 0.0, "absorption_of_a_small_sphere_in_water_um2_per_um3": {"400 to 700 nm": 14, "700 to 1350 nm": 4.8}, "mean_interband_ε2_from_800_to_2500_nm": 33}, "structure": {"cell": {"a": 4.164, "b": 4.32, "c": 4.32}, "sites": [["Sc", "1a", 0, 0, 0], ["Ag", "1g", 0, 0.5, 0.5], ["Ga", "1d", 0.5, 0, 0.5], ["Sn", "1f", 0.5, 0.5, 0]], "relaxed_in": "r²SCAN", "starting_structure": "a calculated one from the Alexandria database"}, "ground_state": {"method": "r²SCAN", "program": "dft", "energy_above_hull_meV_per_atom": 48, "magnetic_order": "none"}, "notes_on_the_results": {"notes": ["The free electrons' plasma energy is 5.68 eV (6.0 along a, 5.5 along b and 5.5 along c). With the transitions between bands, the lowest plasmon lies at 13.62 eV, where the mean ε₁ rises through zero and ε₂, with the free electrons' part, is 0.50.", "Up to 8 eV, the mean ε₂ of the transitions between bands has a local peak of 35 at 1.4 eV. It is already over 1 at 0.3 eV, the lowest energy that is looked at, so no onset is given. A clear window, in which it stays under 1 just above the plasmon, is looked for only where the plasmon lies under 5 eV.", "At 633 nm, by axis, ε is 1.9 + 15i along a, −9.7 + 32i along b and −9.5 + 28i along c. Depending on the polarisation, it reflects 47% along a, 67% along b and 66% along c, a contrast of 19 points by the unrounded values.", "The absorption of a small sphere of it in water has no strong, clear peak between 0.5 and 5 eV, but rises to 66 μm² per μm³ by 5 eV. The sphere's plasmon needs ε₁ near −3.5 and a small ε₂.", "From 1.85 eV to 2.36 eV, ε₁ is negative for one polarisation and positive for another, and that is the widest of several such stretches. But to count as hyperbolic it has to be larger in size than ε₂ in both, and no such range is 0.05 eV wide. Within that stretch it comes nearest at 2.08 eV, where ε is 3.4 + 17i along a, −12 + 30i along b and −9.9 + 27i along c."]}, "run_times": {"this_property": ["r²SCAN single point with independent-particle optics (4 atoms, 686 k-points, 59 bands, k·p interpolation between the k-points): 45 s on 4 vCPUs (AMD EPYC)."]}}